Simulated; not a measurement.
{"formula": "Ca5Cd3Br16", "space_group": "Cm", "property": "Bader charges", "method": {"name": "r²SCAN+rVV10, with Bader's analysis of the density", "program": "our DFT code", "known_error": "In our tests on over 100 crystals, our DFT code's and VASP's mean charges of an element differed by 0.01 e in the median, and by about 0.3 e at most, in perchlorates, where our DFT code's match a calculation with all the electrons."}, "notes": ["Sites are numbered by element in the order of the structure's list, and are given only where an element's atoms differ by 0.05 e or more.", "A Bader charge is not an oxidation state: in a salt it's usually smaller, and in an alloy it also counts how the atoms share the space.", "Our own script averages the atoms' charges, and gives any maximum of the density on a bond between two like atoms of a non-metal or metalloid to those atoms.", "The remaining notes are on the crystal's structure and ground state.", "The gap of a halide in r²SCAN+rVV10 is typically 25 to 35% too narrow, by our tests."], "values": {"mean_charges_e": {"Ca": 1.56, "Cd": 1.09, "Br": -0.69}, "charges_of_unlike_sites_e": {"Br1": -0.62, "Br2": -0.62, "Br3": -0.77, "Br4": -0.7, "Br5": -0.64, "Br6": -0.62, "Br7": -0.69, "Br8": -0.78, "Br9": -0.7, "Br10": -0.69, "Br11": -0.72, "Br12": -0.71}, "mean_basin_volumes_Å3": {"Ca": 13.6, "Cd": 17.1, "Br": 39.1}}, "structure": {"cell": {"a": 14.147, "b": 8.183, "c": 13.015, "beta": 90.71}, "sites": [["Ca", "2a", 0, 0, 0], ["Ca", "2a", 0.1693, 0, 0.7381], ["Ca", "2a", 0.5017, 0, 0.2338], ["Ca", "4b", 0.4167, 0.2488, 0.4995], ["Cd", "2a", 0.6634, 0, 0.4977], ["Cd", "4b", 0.248, 0.2474, 0.9987], ["Br", "2a", 0.1726, 0, 0.1216], ["Br", "2a", 0.3294, 0, 0.8795], ["Br", "2a", 0.3393, 0, 0.3691], ["Br", "2a", 0.5055, 0, 0.6242], ["Br", "2a", 0.673, 0, 0.1177], ["Br", "2a", 0.8256, 0, 0.8819], ["Br", "2a", 0.8262, 0, 0.3793], ["Br", "2a", 0.9939, 0, 0.628], ["Br", "4b", 0.0836, 0.259, 0.3729], ["Br", "4b", 0.0883, 0.2443, 0.8736], ["Br", "4b", 0.2492, 0.2617, 0.6219], ["Br", "4b", 0.4094, 0.2579, 0.1237]], "relaxed_in": "r²SCAN+rVV10", "starting_structure": "a calculated one from the Alexandria database"}, "ground_state": {"method": "r²SCAN+rVV10", "program": "our DFT code", "energy_above_hull_meV_per_atom": 17, "magnetic_order": "none"}, "run_times": {"this_property": ["Our DFT code, r²SCAN+rVV10 single point with Bader charges (24 atoms, 64 k-points): 48 s on 16 vCPUs (Intel Xeon)."]}}